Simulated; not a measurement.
{"formula": "Mg6Sn2Ge", "space_group": "Immm", "property": "electric field gradients and quadrupole couplings", "method": {"name": "r²SCAN", "program": "dft", "known_error": "In our tests on 74 crystals, 83 quadrupole couplings of various elements lay typically 10% from the measured ones, and within 25% four times in five, though small ones can be far off."}, "notes": ["The gradients are for atoms at rest. Vzz is the tensor's principal value of largest size. A coupling is the size of eQVzz/h, for the isotope's tabulated quadrupole moment Q (Stone, IAEA, INDC(NDS)-0833, 2021). A site's number counts its element's sites in the structure's order.", "Spin–orbit coupling is left out, which can move the gradients at and beside Sn. In our tests it moved some heavy elements' by next to nothing, and Bi's in Bi₂Se₃ by over half.", "The remaining notes are on the crystal's structure and ground state.", "With spin–orbit coupling a gap in r²SCAN is usually too narrow, so it needn't be nearer the real one than the gap without."], "caution": "Some of these results are doubtful; see the notes after them.", "structure": {"cell": {"a": 4.691, "b": 6.639, "c": 14.049}, "sites": [["Mg", "4g", 0, 0.2618, 0], ["Mg", "8l", 0, 0.2435, 0.3393], ["Sn", "4i", 0, 0, 0.1662], ["Ge", "2c", 0.5, 0.5, 0]], "relaxed_in": "r²SCAN", "starting_structure": "a calculated one from the Alexandria database"}, "values": {"sites": {"Mg1": {"Vzz_1e21_V_per_m2": 0.139, "asymmetry": 0.82, "Vzz_axis": "along b (towards a neighbouring Mg)", "isotope": "25Mg", "quadrupole_coupling_size_MHz": 0.671, "highest_NQR_line_MHz": 0.183}, "Mg2": {"Vzz_1e21_V_per_m2": -0.148, "asymmetry": 0.67, "Vzz_axis": "at 20° to its shortest bond (to Ge)", "isotope": "25Mg", "quadrupole_coupling_size_MHz": 0.712, "highest_NQR_line_MHz": 0.199}, "Sn": {"Vzz_1e21_V_per_m2": -1.69, "asymmetry": 0.16}, "Ge": {"Vzz_1e21_V_per_m2": 2.17, "asymmetry": 0.12, "isotope": "73Ge", "quadrupole_coupling_size_MHz": 10.3, "highest_NQR_line_MHz": 1.71}}}, "ground_state": {"method": "r²SCAN", "program": "dft", "energy_above_hull_meV_per_atom": 9, "magnetic_order": "none"}, "notes_on_the_results": {"notes": ["Where the asymmetry is near 1, Vzz's sign and axis say little.", "The remaining notes are on the crystal's structure and ground state.", "In r²SCAN, a gap as narrow as this crystal's is often half the real one, or less."]}, "run_times": {"this_property": ["r²SCAN single point with electric field gradients (9 atoms, 200 k-points): 11 s on 4 vCPUs (AMD EPYC)."]}}